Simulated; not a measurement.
{"formula": "LuCoIr2B2", "space_group": "Cmmm", "property": "Bader charges", "method": {"name": "r²SCAN, with Bader's analysis of the density", "program": "our DFT code", "known_error": "In our tests on over 100 crystals, our DFT code's and VASP's mean charges of an element differed by 0.01 e in the median, and by about 0.3 e at most, in perchlorates, where our DFT code's match a calculation with all the electrons."}, "notes": ["A Bader charge is not an oxidation state: in a salt it's usually smaller, and in an alloy it also counts how the atoms share the space.", "Our own script averages the atoms' charges, and gives any maximum of the density on a bond between two like atoms of a non-metal or metalloid to those atoms.", "Electrons between the atoms, as in an electride, count as an atom's unless the density has a maximum there.", "The values leave out spin–orbit coupling."], "values": {"mean_charges_e": {"Lu": 1.73, "Co": -0.04, "Ir": -0.75, "B": -0.09}, "mean_basin_volumes_Å3": {"Lu": 12.9, "Co": 10.8, "Ir": 17.4, "B": 7.3}}, "structure": {"cell": {"a": 5.409, "b": 8.917, "c": 3.029}, "sites": [["Lu", "2a", 0, 0, 0], ["Co", "2c", 0.5, 0, 0.5], ["Ir", "4f", 0.25, 0.25, 0.5], ["B", "4i", 0, 0.3494, 0]], "relaxed_in": "r²SCAN", "starting_structure": "a calculated one, made by putting other elements into a structure from the Materials Project or the Crystallography Open Database and relaxing it with the learned potential PET-OMat"}, "ground_state": {"method": "r²SCAN", "program": "our DFT code", "energy_above_hull_meV_per_atom": 0, "magnetic_order": "none"}, "run_times": {"this_property": ["Our DFT code, r²SCAN single point with Bader charges (6 atoms, 1,152 k-points): 49 s on 4 vCPUs (Intel Xeon)."]}}